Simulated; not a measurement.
{"material": "amorphous SiO₂/largely crystalline HfO₂ with an oxide layer of Al, at 3.6×10¹⁴ cations/cm²", "family": "thinner and thicker dipole layers between amorphous silica and largely crystalline hafnia", "design": {"dopant": "Al", "codopant": null, "share": 50, "cations": 4}, "added_cations_1e14_per_cm2": {"Al": 3.63}, "method": "Learned potentials made this structure. NEP89 quenched the two films, and PET-MAD relaxed them, and then, with every mass set to 25 u, melted the middle of the stack at 5000 K, held it at 3200 K for 4.5 ps, cooled it to 1400 K in 9 ps and then to 100 K, and relaxed it. r²SCAN at 500 eV (PAW, Γ point, dipole correction) then relaxed it for up to 12 steps, towards 0.12 eV/Å. Atoms tagged 0 stayed where the potentials put them, and those tagged 2 moved as one body. The undoped stacks' and crystalline oxides' values were calculated beforehand in the DFT code, with the same PAW files. A threshold shift is the vacuum step of a blank, which is the same stack with a layer of HfO₂, less this stack's. The blank's layer has as many cations as this one. What HSE06 adds to the blank is taken from a blank with eight. No cell was tested for whether bonds still join the silica to the hafnia.", "check_against_measurements": "At this dose the method failed its check. With La, Al and Y, mean shifts from the blank were 0.165 V off, where predicting no shift gives 0.166, though the three came out in the measured order. From the stack with no layer, which wasn't the check's zero, they were 0.05 V off. The measured values were interpolated or scaled from other doses, and the other elements and quantities are unchecked at this one. Measured with Al alone, in other stacks: +40 mV for each 10¹⁴/cm² (Suarez-Segovia et al., IEEE Electron Device Letters), and +0.12 V for 0.56 nm of its oxide (Zheng et al., IEEE Transactions on Electron Devices, 2022).", "limits": "There is no silicon channel, gate metal or fixed charge, and the layer was put at the interface by hand. The potentials have no explicit long-range electrostatics. PET-MAD's energies favour large dipoles more than r²SCAN's do, so it probably exaggerates differences between layers. The slab's free faces can set its gap. The melt's height is fixed by an assumed volume for each oxide, which the added thickness mostly repeats.", "note": "This is one small glass. Its step scatters from glass to glass by 0.6 to 1.2 V, depending on the layer, so only the mean of many is a prediction. A state's shares are as the DFT code divides it among the atoms, and another division would give other shares.", "zero_of_the_shifts": "The blank only adds HfO₂ to HfO₂, which should shift nothing, yet its vacuum step lies 0.21 ± 0.05 V from that of the stack with no layer, for an unknown cause. So the zero of these shifts is unsure by about that much, and those from the blank were mostly more negative than the measured ones.", "threshold_shift_of_all_cells_V": {"mean": 0.254, "standard_error": 0.081, "cells": 128, "mean_from_the_stack_with_no_layer": 0.468}, "r2SCAN": {"vacuum_step_hafnia_less_silica_eV": -2.054, "slab_gap_eV": 4.124, "highest_filled_state_shares": {"Si": 0.01, "O": 0.94, "Hf": 0.04, "Al": 0.01}, "lowest_empty_state_shares": {"Si": 0.0, "O": 0.41, "Hf": 0.59, "Al": 0.0}, "threshold_shift_V": 0.115, "largest_force_left_eV_per_angstrom": 1.171, "dopants": {"Al": {"effective_coordination_number": 3.84, "oxygen_bond_angstrom": 1.774, "share_of_its_oxygens_on_Si": 0.29, "share_of_its_oxygens_on_Hf": 0.71}}, "Si_O_Si_bridges": 44, "oxygens_on_one_Si": 8, "O_O_bonds": 0}, "structure_from_the_learned_potentials": {"cell_angstrom": [10.5, 10.5, 28.0], "elements": "Si O O Si O O O O O O O O O O Si O O O O Si O Si O Si O O O Si O O Si O Si Si O O O O O Si O O Si Si Si Si Si O O O O O O Si Si O O O Si Si Si Si O O O O O O Si Si O O O O O Hf O O Hf Hf O O O Hf Hf O Hf O Hf O O Hf O O O O O O O O O O Hf Hf O Hf O Hf Hf Hf O O Hf O O O O O O O O Hf O O O O O O Hf O O Hf O Hf Hf O Hf O Hf Hf Hf O O O Al O O Al Al Al O O O O", "tags": "0110000011001011011111110101001001100110111010111110011011000011000001101222211212122212221112222212212111211111211122111211212112221111222121221111111111", "positions_angstrom": [[5.218, 5.362, 8.234], [0.909, 6.122, 12.02], [7.898, 3.957, 9.455], [4.324, 3.213, 6.345], [1.137, 1.319, 6.161], [6.629, 0.207, 6.363], [0.399, 10.289, 8.315], [4.559, 6.758, 7.675], [2.074, 4.606, 10.206], [1.091, 2.467, 14.956], [2.836, 3.386, 5.703], [2.194, 7.564, 6.891], [0.792, 8.051, 10.146], [7.838, 1.337, 8.481], [1.358, 3.282, 9.547], [9.445, 6.062, 10.271], [4.456, 1.588, 6.474], [9.11, 9.387, 10.045], [5.274, 7.261, 12.871], [8.491, 1.499, 12.521], [5.232, 5.085, 9.866], [4.321, 9.895, 9.689], [3.45, 0.511, 10.391], [5.255, 3.737, 10.865], [0.028, 6.51, 5.742], [8.92, 10.428, 12.564], [10.154, 7.907, 7.896], [10.465, 7.021, 11.12], [5.563, 3.87, 5.469], [4.366, 4.037, 7.768], [0.332, 3.317, 13.762], [4.326, 9.26, 6.522], [7.028, 4.199, 6.171], [9.269, 4.778, 9.3], [9.685, 7.947, 12.183], [3.38, 8.829, 8.887], [7.637, 2.713, 6.379], [5.01, 9.128, 10.933], [3.835, 2.998, 11.274], [1.472, 2.885, 6.44], [2.413, 1.658, 16.87], [7.283, 8.49, 11.696], [5.805, 8.672, 12.277], [0.607, 7.782, 6.573], [2.023, 4.99, 11.791], [0.201, 0.11, 6.694], [8.736, 9.135, 11.626], [5.93, 4.027, 12.299], [9.728, 2.393, 13.084], [7.146, 1.754, 13.336], [2.638, 1.11, 12.817], [1.792, 2.91, 8.031], [9.182, 0.542, 6.382], [4.098, 6.385, 13.548], [7.544, 2.38, 9.699], [9.522, 5.233, 7.792], [5.973, 2.509, 10.047], [1.517, 3.778, 12.756], [10.381, 8.952, 9.128], [7.81, 1.194, 6.879], [5.103, 0.162, 6.915], [3.623, 8.076, 7.462], [10.304, 3.601, 9.616], [8.365, 1.828, 10.951], [5.194, 0.178, 8.523], [0.514, 9.245, 5.858], [6.644, 5.122, 7.466], [0.252, 3.848, 5.966], [9.777, 5.136, 6.205], [2.895, 1.669, 11.318], [3.381, 5.663, 12.29], [8.309, 4.967, 5.483], [6.453, 0.037, 16.625], [5.544, 8.54, 20.706], [5.545, 5.821, 20.522], [2.047, 7.075, 22.104], [2.046, 5.822, 20.522], [5.859, 9.702, 13.518], [0.78, 3.045, 17.079], [5.542, 1.82, 22.095], [1.897, 9.322, 16.859], [3.792, 0.527, 22.46], [3.928, 10.26, 18.746], [7.293, 9.657, 20.992], [0.294, 4.412, 21.01], [2.041, 3.295, 20.713], [3.498, 8.307, 16.134], [7.291, 2.967, 22.529], [9.041, 1.82, 22.098], [9.044, 3.298, 20.717], [9.276, 2.718, 16.985], [4.348, 3.996, 16.137], [6.797, 7.405, 18.633], [7.293, 8.221, 22.526], [2.037, 0.571, 20.509], [9.048, 5.826, 20.528], [9.041, 0.573, 20.509], [2.046, 8.542, 20.706], [3.743, 4.782, 18.95], [0.292, 2.966, 22.531], [5.542, 0.569, 20.508], [7.419, 2.054, 18.539], [3.794, 4.41, 21.002], [2.008, 0.292, 18.34], [0.5, 4.382, 18.724], [5.209, 6.194, 18.519], [3.795, 8.223, 22.525], [1.927, 5.746, 18.401], [7.393, 3.631, 17.142], [2.87, 1.332, 14.742], [7.308, 9.977, 18.85], [5.194, 2.603, 17.421], [5.545, 7.073, 22.105], [3.909, 10.2, 15.352], [7.375, 4.81, 18.895], [4.381, 2.549, 14.58], [7.291, 0.525, 22.465], [3.797, 5.778, 22.477], [6.623, 3.566, 15.327], [3.174, 7.41, 14.457], [10.187, 4.573, 14.528], [3.795, 9.658, 20.988], [8.499, 8.042, 17.133], [8.715, 5.374, 16.727], [7.295, 5.778, 22.482], [5.714, 5.19, 16.979], [9.045, 8.544, 20.714], [0.219, 6.99, 18.251], [9.145, 0.95, 18.325], [5.544, 3.294, 20.71], [0.302, 5.779, 22.485], [2.041, 1.82, 22.097], [4.482, 5.245, 14.612], [5.726, 0.937, 18.354], [8.65, 6.427, 18.469], [9.529, 10.443, 16.697], [0.296, 9.66, 20.99], [0.289, 0.525, 22.465], [9.047, 7.077, 22.11], [10.409, 8.684, 16.958], [7.294, 4.412, 21.007], [5.556, 8.327, 16.258], [3.792, 2.967, 22.526], [0.299, 8.223, 22.524], [6.079, 3.057, 13.746], [3.493, 7.116, 17.812], [1.521, 2.052, 10.564], [9.736, 5.928, 15.414], [6.954, 8.835, 17.465], [5.665, 9.873, 15.199], [2.296, 4.533, 16.731], [0.06, 7.394, 15.44], [0.535, 1.744, 18.58], [0.258, 9.748, 18.882]]}, "structure_after_r2SCAN": {"cell_angstrom": [10.5, 10.5, 28.0], "elements": "Si O O Si O O O O O O O O O O Si O O O O Si O Si O Si O O O Si O O Si O Si Si O O O O O Si O O Si Si Si Si Si O O O O O O Si Si O O O Si Si Si Si O O O O O O Si Si O O O O O Hf O O Hf Hf O O O Hf Hf O Hf O Hf O O Hf O O O O O O O O O O Hf Hf O Hf O Hf Hf Hf O O Hf O O O O O O O O Hf O O O O O O Hf O O Hf O Hf Hf O Hf O Hf Hf Hf O O O Al O O Al Al Al O O O O", "tags": "0110000011001011011111110101001001100110111010111110011011000011000001101222211212122212221112222212212111211111211122111211212112221111222121221111111111", "positions_angstrom": [[5.218, 5.362, 8.234], [1.113, 6.181, 11.959], [7.985, 3.947, 9.507], [4.324, 3.213, 6.345], [1.137, 1.319, 6.161], [6.629, 0.207, 6.363], [0.399, 10.289, 8.315], [4.559, 6.758, 7.675], [2.199, 4.573, 10.137], [1.242, 2.664, 14.81], [2.836, 3.386, 5.703], [2.194, 7.564, 6.891], [0.864, 8.082, 10.093], [7.838, 1.337, 8.481], [1.443, 3.239, 9.552], [9.578, 6.05, 10.288], [4.456, 1.588, 6.474], [9.171, 9.42, 10.094], [5.408, 7.062, 12.51], [8.451, 1.455, 12.578], [5.237, 5.111, 9.857], [4.423, 9.812, 9.668], [3.71, 0.318, 10.663], [5.31, 3.728, 10.776], [0.028, 6.51, 5.742], [8.87, 10.382, 12.614], [10.154, 7.907, 7.896], [10.615, 7.031, 11.088], [5.563, 3.87, 5.469], [4.366, 4.037, 7.768], [0.345, 3.366, 13.63], [4.326, 9.26, 6.522], [7.028, 4.199, 6.171], [9.359, 4.76, 9.317], [9.914, 7.976, 12.206], [3.38, 8.829, 8.887], [7.637, 2.713, 6.379], [5.358, 8.896, 10.583], [3.931, 2.968, 11.261], [1.472, 2.885, 6.44], [2.964, 2.53, 16.666], [7.527, 8.208, 11.666], [5.988, 8.469, 12.009], [0.607, 7.782, 6.573], [2.106, 4.943, 11.72], [0.201, 0.11, 6.694], [8.85, 9.07, 11.658], [6.145, 3.954, 12.124], [9.611, 2.419, 13.178], [7.028, 1.572, 13.458], [2.716, 1.214, 12.838], [1.792, 2.91, 8.031], [9.182, 0.542, 6.382], [4.254, 6.44, 13.428], [7.545, 2.384, 9.685], [9.522, 5.233, 7.792], [5.962, 2.54, 9.87], [1.394, 3.669, 12.435], [10.381, 8.952, 9.128], [7.81, 1.194, 6.879], [5.103, 0.162, 6.915], [3.623, 8.076, 7.462], [10.389, 3.579, 9.68], [8.209, 1.812, 11.039], [5.194, 0.178, 8.523], [0.514, 9.245, 5.858], [6.644, 5.122, 7.466], [0.252, 3.848, 5.966], [9.777, 5.136, 6.205], [3.039, 1.608, 11.306], [3.436, 5.493, 12.401], [8.309, 4.967, 5.483], [7.047, 0.402, 16.12], [6.02, 9.056, 20.184], [6.021, 6.337, 19.999], [2.523, 7.591, 21.581], [2.522, 6.338, 19.999], [5.957, 9.569, 13.165], [1.039, 3.65, 16.735], [6.018, 2.336, 21.572], [2.378, 10.246, 16.063], [4.268, 1.043, 21.937], [4.354, 10.732, 18.237], [7.769, 10.173, 20.469], [0.77, 4.928, 20.487], [2.517, 3.811, 20.19], [4.094, 8.882, 15.657], [7.766, 3.483, 22.007], [9.516, 2.336, 21.575], [9.519, 3.814, 20.194], [9.625, 3.179, 16.616], [4.421, 4.316, 16.151], [7.358, 7.855, 18.165], [7.768, 8.737, 22.003], [2.513, 1.087, 19.986], [9.523, 6.342, 20.005], [9.516, 1.089, 19.986], [2.521, 9.058, 20.183], [4.174, 5.255, 18.317], [0.767, 3.482, 22.008], [6.018, 1.085, 19.985], [7.826, 2.469, 18.123], [4.269, 4.926, 20.479], [2.454, 0.905, 17.881], [0.826, 5.022, 18.322], [5.694, 6.78, 17.943], [4.271, 8.739, 22.002], [2.327, 6.377, 17.909], [7.725, 4.063, 16.721], [3.101, 1.567, 14.695], [7.812, 10.411, 18.358], [5.701, 2.991, 17.012], [6.02, 7.589, 21.582], [4.62, 10.77, 15.015], [7.881, 5.306, 18.427], [4.563, 2.901, 14.479], [7.766, 1.041, 21.942], [4.273, 6.294, 21.954], [7.278, 3.831, 14.86], [3.562, 7.719, 14.202], [10.436, 4.801, 14.228], [4.27, 10.174, 20.465], [9.048, 8.539, 16.632], [9.168, 5.856, 16.244], [7.77, 6.294, 21.959], [6.097, 5.512, 16.597], [9.52, 9.06, 20.191], [0.735, 7.61, 17.745], [9.548, 1.415, 17.811], [6.02, 3.81, 20.188], [0.778, 6.295, 21.962], [2.516, 2.336, 21.574], [4.72, 5.452, 14.574], [6.213, 1.285, 17.829], [9.178, 6.892, 17.953], [9.981, 10.934, 16.171], [0.771, 10.176, 20.467], [0.765, 1.041, 21.942], [9.522, 7.593, 21.588], [10.924, 9.208, 16.371], [7.769, 4.928, 20.484], [6.024, 8.678, 15.986], [4.267, 3.483, 22.003], [0.774, 8.739, 22.001], [6.192, 3.245, 13.691], [3.871, 7.72, 17.369], [1.727, 1.916, 10.42], [10.165, 6.331, 14.886], [7.481, 9.266, 16.951], [6.315, 10.589, 14.508], [2.444, 5.166, 16.279], [0.55, 7.778, 14.974], [0.919, 2.268, 18.153], [0.815, 10.246, 18.326]]}, "run_times": ["melt and quench of 2 cells with the learned potential PET-MAD, 64 runs (154 atoms): 1,910 to 7,190 s each on 4 vCPUs (AMD EPYC, Intel Xeon).", "r²SCAN relaxation, 128 runs (154 atoms): 103 to 840 s each on 16 vCPUs (AMD EPYC, Intel Xeon).", "HSE06 single point, 4 runs (154 atoms): 361 to 595 s each on 16 vCPUs (AMD EPYC)."]}